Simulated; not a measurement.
{"formula": "CrSi", "space_group": "P2_13", "property": "relaxed structure and ground state", "method": {"name": "vdW-DF-cx", "program": "VASP 6.6.1", "in_general": "The crystal is relaxed with density functional theory in VASP, a plane-wave PAW code, using vdW-DF-cx, a nonlocal van der Waals functional, with spin. DFT starts from a learned potential's guess (PET-MAD or PET-OMat) where that lies near the starting structure, and from the starting structure too where the guess goes far. A few collinear magnetic orders are tried wherever a moment survives, and the relaxation keeps the starting symmetry unless such an order lowers it. All this is at 0 K, for perfectly ordered crystals, without zero-point energy, spin–orbit coupling or a Hubbard U. VASP gives the energies, forces and stresses, and our own optimiser moves the atoms and the cell, with the stress corrected for the finite cutoff."}, "structure": {"cell": {"a": 4.563}, "sites": [["Cr", "4a", 0.1122, 0.1122, 0.1122], ["Si", "4a", 0.4024, 0.4024, 0.4024]], "relaxed_in": "vdW-DF-cx", "starting_structure": "a measured one from the Crystallography Open Database", "before_relaxation": {"space_group": "P2_13", "cell": {"a": 4.62}, "sites": [["Cr", "4a", 0.114, 0.114, 0.114], ["Si", "4a", 0.404, 0.404, 0.404]]}}, "values": {"volume_Å3_per_atom": 11.88, "density_g_per_cm3": 5.6, "formation_energy_eV_per_atom": -0.311, "band_gap_eV": 0.0, "magnetic_order": "none"}, "measured": ["Measured at an unlisted temperature: a = 4.620 Å (Arkiv foer Kemi, Mineralogi och Geologi, A 11, 1, 1934; COD 1010034). Cells that old were often given in kX units, and so may be 0.2% too short. The relaxed volume is 3.7% smaller. In the measured cell, the relaxed fractional coordinates put every atom within 0.02 Å of its measured place."], "notes_on_the_results": {"notes": ["Relaxed CrSi: space group P2_13, 8 atoms in the primitive cell, 11.88 Å³ per atom, 5.60 g/cm³", "Neighbours: Cr has 7 Si (1 at 2.29, 3 at 2.41 and 3 at 2.54 Å) and 6 Cr at 2.80 Å. Si has 7 Cr (1 at 2.29, 3 at 2.41 and 3 at 2.54 Å). The shortest Si–Si distance is 2.82 Å.", "Formation energy: −0.311 eV per atom, from antiferromagnetic bcc Cr (space group Im-3m) and Si (space group Fd-3m).", "Magnetism: no moments. No lower state came from starting with parallel or opposed spins. The first, coarse run had moments, which died in the relaxation.", "Band gap (vdW-DF-cx): none, so it is a metal. The density of states at the Fermi level, averaged over about 0.1 eV, is 1.09 per eV per atom."]}, "run_times": {"this_calculation": ["VASP, vdW-DF-cx single point, 11 runs (8 atoms): from 13 s (250 k-points, light settings) to 1.8 min (250 k-points, spin-polarised, light settings) on 16 vCPUs, summing to 10 min.", "VASP, vdW-DF-cx single point, 9 runs (16 atoms, spin-polarised, light settings): from 2.5 min (5×5×5 k-mesh) to 5.4 min (128 k-points) on 32 vCPUs, summing to 32 min.", "The learned potential PET-OMat, finite-difference Hessian to precondition DFT's relaxation, 4 runs (8 atoms): 8 to 10 s each on 4 vCPUs (Intel Xeon), summing to 36 s.", "VASP, vdW-DF-cx relaxation, 4 runs (8 atoms, 250 k-points, spin-polarised): from 87 s (3 steps) to 4.9 min (6 steps) on 16 vCPUs (AMD EPYC), summing to 12 min.", "VASP, vdW-DF-cx single point with band energies (8 atoms, 432 k-points, bands at 69 k-points): 74 s on 16 vCPUs (AMD EPYC).", "Together these used 23 vCPU-hours."]}}